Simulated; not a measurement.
{"formula": "Al2RhBr8", "space_group": "C2/m", "property": "orbital make-up of the electronic states", "method": {"name": "r²SCAN+rVV10, with Löwdin's projections of the states", "program": "our DFT code", "known_error": "In our tests on 61 crystals, our DFT code and VASP agreed within 0.05 eV on a centre and 1 point on a share nine times in ten, but another choice of orbitals often changes a share by 10 to 60% of itself, and typically moves a centre by 0.1 eV, or by 0.3 for an early metal's d and 0.7 for a metal's p."}, "notes": ["Our DFT code projects the states on free atoms' orbitals, made orthogonal by Löwdin's method, and our own script averages over energy, so counts and shares are approximate.", "A shell's centre is the mean energy of the middle 80% of its filled states, over all its element's atoms, and its marks are the means around their 10% and 90% points. Its count includes its share of the bonds, so a formally empty shell has one too.", "Energies are from the valence-band top, and states are counted down to −12 eV, or −17 for Al 3p and Br 4p. A shell may have gaps between its marks, so its centre is a mean and needn't be a level. Weight in a distant band can pull a mark far out, and the centre too.", "The shares of the highest filled and the lowest empty state are means over any states that are degenerate with them. Those within 0.3 eV can differ, since a flatter band nearby can outweigh that state.", "The rest of the states lies in shells that aren't named, such as most elements' outer s, or in no orbital, as between the atoms. Most metals' empty p shells aren't projected on, so their neighbours' counts and shares take in part of that weight.", "These states are calculated without spin–orbit coupling, which would split Br 4p.", "The remaining notes are on the crystal's structure and ground state.", "Without a U, the gap in r²SCAN+rVV10 of a compound with moments on an open d shell can be several times too narrow.", "r²SCAN+rVV10 can choose the wrong magnetic order, or give one to a crystal that really has none."], "caution": "The crystal's structure or ground state is in some doubt; see the notes after the results.", "structure": {"cell": {"a": 13.258, "b": 7.924, "c": 6.256, "beta": 89.26}, "sites": [["Al", "4i", 0.1779, 0, 0.617], ["Rh", "2a", 0, 0, 0], ["Br", "4i", 0.1769, 0, 0.2501], ["Br", "4i", 0.3398, 0, 0.7262], ["Br", "8j", 0.0808, 0.2212, 0.7658]], "relaxed_in": "r²SCAN+rVV10", "starting_structure": "a calculated one from the Alexandria database"}, "values": {"filled_shells": {"Al 3p": {"electrons_per_atom": 1.6, "centre_eV": null, "lower_mark_eV": null, "upper_mark_eV": -2.7}, "Rh 4d": {"electrons_per_atom": 8.0, "centre_eV": -1.66, "lower_mark_eV": -4.4, "upper_mark_eV": -0.3}, "Br 4p": {"electrons_per_atom": 5.3, "centre_eV": -2.92, "lower_mark_eV": -5.0, "upper_mark_eV": -1.4}}, "shares_within_0.3_eV_of_the_valence_band_top_percent": {"Rh 4d": 48, "Br 4p": 47, "Al 3p": 1, "the rest": 4}, "shares_within_0.3_eV_of_the_conduction_band_bottom_percent": {"Rh 4d": 51, "Br 4p": 44, "Al 3p": 1, "the rest": 4}, "shares_of_the_highest_filled_state_percent": {"Rh 4d": 48, "Br 4p": 48, "Al 3p": 1, "the rest": 4}, "shares_of_the_lowest_empty_state_percent": {"Rh 4d": 52, "Br 4p": 42, "Al 3p": 1, "the rest": 5}}, "ground_state": {"method": "r²SCAN+rVV10", "program": "our DFT code", "energy_above_hull_meV_per_atom": 61, "magnetic_order": "antiferromagnetic", "kind_of_order_is_decided_in_this_method": false}, "notes_on_the_results": {"notes": ["Part of Al 3p lies far down, among the s bands, which pull its lower mark down to −15.5 eV, and can pull its centre too, which comes out at −7.79 eV, so neither is given as a value.", "The remaining notes are on the crystal's structure and ground state.", "The crystal's relaxation moved far from the starting structure.", "The magnetic order is undecided, since the lowest states are too close to rank with confidence.", "The gap depends on the order: in r²SCAN+rVV10 and on the same k-points, another state, with a net moment of 1.0 μB per formula unit, has a gap that is 0.08 eV narrower.", "The ground state leaves out spin–orbit coupling, which is strong on Rh, and can change or remove the moments, and with them the order and any gap."]}, "run_times": {"this_property": ["Our DFT code, r²SCAN+rVV10 single point with density of states (22 atoms, 4×4×4 k-mesh, 9×9×9 k-mesh for the density of states, spin-polarised): 4.9 min on 16 vCPUs (Intel Xeon)."]}}